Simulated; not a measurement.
{"formula": "Mg8Ag", "space_group": "I4/mmm", "property": "plasma frequency and Fermi velocity", "method": {"name": "r²SCAN", "program": "The DFT code and BoltzTraP2 26.3.1", "known_error": "In our tests on 28 metals, its plasma frequencies missed the measured ones by 13% in the median and were mostly too high, most of all in the magnets Fe and FeSn, at 1.7 and 2.6 times the measured."}, "notes": ["BoltzTraP2 interpolated the bands from 692 irreducible k-points. The sums over the Fermi surface are at 300 K, without spin–orbit coupling. The plasma frequency is Drude's, unscreened. All electrons are taken to have one mean free path λ, which isn't calculated. Correlations that make electrons heavier are left out."], "caution": "The crystal's structure or ground state is in some doubt; see the notes after the results.", "structure": {"cell": {"a": 9.778, "c": 4.022}, "sites": [["Mg", "8h", 0.3403, 0.3403, 0], ["Mg", "8i", 0.3312, 0, 0], ["Ag", "2a", 0, 0, 0]], "relaxed_in": "r²SCAN", "starting_structure": "a calculated one from the Alexandria database"}, "values": {"plasma_frequency_eV": 7.22, "rms_fermi_velocity_1e5_m_per_s": 10.8, "resistivity_times_mean_free_path_1e-16_ohm_m2": 10.7, "lowest_plasma_frequency_eV": 6.96, "highest_plasma_frequency_eV": 7.72, "resistivity_times_mean_free_path_along_best_axis_1e-16_ohm_m2": 9.52, "resistivity_times_mean_free_path_along_worst_axis_1e-16_ohm_m2": 11.3}, "ground_state": {"method": "r²SCAN", "program": "dft", "energy_above_hull_meV_per_atom": 45, "magnetic_order": "none"}, "notes_on_the_results": {"notes": ["The plasma frequency is 6.96 eV in the ab plane and 7.72 along c, with a root mean square of 7.22. On their own k-mesh, these sums have 0.36 states per eV and atom at the Fermi level.", "The resistivity times λ is 11.3 × 10⁻¹⁶ Ω m² in the ab plane and 9.52 along c, with a harmonic mean of 10.7.", "The remaining notes are on the crystal's structure and ground state.", "The crystal's relaxation moved far from the starting structure."]}, "run_times": {"this_property": ["r²SCAN single point with band energies (9 atoms, 320 k-points, bands at 48 k-points): 18 s on 4 vCPUs (Intel Xeon).", "r²SCAN single point with band energies, 6 runs (9 atoms, 320 k-points): from 4 s (bands at 110 k-points) to 16 s (bands at 692 k-points) on 16 vCPUs, summing to 58 s.", "BoltzTraP2, band interpolation and Boltzmann transport, 4 runs (9 atoms, 9 bands): from 16 s (282 irreducible k-points) to 24 s (48 irreducible k-points) on 4 vCPUs (AMD EPYC), summing to 84 s.", "Together these used 22 vCPU-minutes."]}}